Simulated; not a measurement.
{"material": "amorphous SiO₂/largely crystalline HfO₂ with an oxide layer of 75% In and 25% Ca", "family": "dipole layers between amorphous silica and largely crystalline hafnia", "design": {"dopant": "Ca", "codopant": "In", "share": 75}, "added_cations_1e14_per_cm2": {"Ca": 1.81, "In": 5.44}, "method": "Learned potentials made this structure. NEP89 quenched the two films, and PET-MAD relaxed them, and then, with every mass set to 25 u, melted the middle of the stack at 5000 K, held it at 3200 K for 4.5 ps, cooled it to 1400 K in 9 ps and then to 100 K, and relaxed it. r²SCAN at 500 eV (PAW, Γ point, dipole correction) then relaxed it for up to 12 steps, towards 0.12 eV/Å. Atoms tagged 0 stayed where the potentials put them, and those tagged 2 moved as one body. The undoped stacks' and crystalline oxides' values were calculated beforehand in the DFT code, with the same PAW files. A threshold shift is the vacuum step of a blank, which is the same stack with a layer of HfO₂, less this stack's.", "check_against_measurements": "This method missed its check: for six elements, differences between mean shifts were 0.32 V off, where 0.25 was allowed and predicting no change gives 0.44. That supports a large change's direction, and not its size. The other quantities are unchecked. No measured shift was compared for Ca. No measured shift was compared for In.", "limits": "There is no silicon channel, gate metal or fixed charge, and the layer was put at the interface by hand. The potentials have no explicit long-range electrostatics. PET-MAD's energies favour large dipoles more than r²SCAN's do, so it probably exaggerates differences between layers. The slab's free faces can set its gap. The melt's height is fixed by an assumed volume for each oxide, which the added thickness mostly repeats.", "note": "This is one small glass. Its step scatters from glass to glass by 0.6 to 1.2 V, depending on the layer, so only the mean of many is a prediction. A state's shares are as the DFT code divides it among the atoms, and another division would give other shares.", "zero_of_the_shifts": "The blank only adds HfO₂ to HfO₂, which should shift nothing, yet its vacuum step lies 0.26 ± 0.05 V from that of the stack with no layer, for an unknown cause. So the zero of these shifts is unsure by about that much, and those from the blank were mostly more negative than the measured ones.", "threshold_shift_of_all_cells_V": {"mean": -0.485, "standard_error": 0.079, "cells": 127, "mean_from_the_stack_with_no_layer": -0.219}, "r2SCAN": {"vacuum_step_hafnia_less_silica_eV": -1.491, "slab_gap_eV": 2.584, "highest_filled_state_shares": {"O": 0.94, "Si": 0.05, "Hf": 0.0, "Ca": 0.0, "In": 0.01}, "lowest_empty_state_shares": {"O": 0.56, "Si": 0.02, "Hf": 0.06, "Ca": 0.01, "In": 0.35}, "threshold_shift_V": 0.607, "largest_force_left_eV_per_angstrom": 0.061, "dopants": {"Ca": {"effective_coordination_number": 4.94, "oxygen_bond_angstrom": 2.395, "share_of_its_oxygens_on_Si": 0.64, "share_of_its_oxygens_on_Hf": 0.45}, "In": {"effective_coordination_number": 4.29, "oxygen_bond_angstrom": 2.091, "share_of_its_oxygens_on_Si": 0.5, "share_of_its_oxygens_on_Hf": 0.45}}, "Si_O_Si_bridges": 42, "oxygens_on_one_Si": 12, "O_O_bonds": 0}, "structure_from_the_learned_potentials": {"cell_angstrom": [10.5, 10.5, 29.0], "elements": "O Si O O O O Si O O O Si O O Si O O Si Si Si O O Si O O O Si Si O Si O O O Si O O Si Si O O Si O Si O Si O O O O Si Si O O Si O O Si O O Si O O O O O O O Si O O O Si O O O Hf O O O O O Hf O O Hf O O Hf O O O Hf O O O Hf O O O Hf O Hf O O O O O O O O O O O Hf O O Hf Hf Hf O O Hf O O Hf Hf Hf Hf Hf Hf Hf O O O Hf Hf Hf O O O O O O Hf O O O O O O O O Ca In In O In In In O O O Ca In", "tags": "0100100010110011011101001011001101001001100010000001001000010111011011111122122211121122122121122121112221121222221121222221212221111111211112121111111111111111111", "positions_angstrom": [[7.891, 5.193, 6.468], [9.195, 2.111, 10.816], [6.822, 0.282, 8.197], [1.609, 0.13, 8.148], [2.197, 1.197, 10.155], [0.536, 1.276, 6.026], [8.693, 3.921, 7.132], [8.406, 7.182, 8.169], [3.568, 9.106, 12.141], [0.491, 7.145, 8.061], [8.87, 4.926, 10.152], [7.833, 1.821, 9.998], [2.058, 3.404, 5.518], [9.74, 7.282, 9.108], [9.998, 6.066, 10.146], [6.809, 8.413, 9.965], [4.563, 2.6, 8.406], [2.805, 7.746, 11.69], [4.827, 5.775, 12.62], [7.547, 5.744, 10.536], [5.439, 8.671, 7.901], [10.475, 8.742, 11.606], [3.94, 5.146, 5.379], [1.858, 6.798, 5.788], [2.851, 5.096, 9.884], [4.308, 0.776, 6.078], [6.414, 6.9, 10.445], [1.202, 7.69, 11.899], [6.03, 9.64, 9.051], [7.02, 7.79, 5.995], [6.067, 9.693, 13.046], [4.273, 0.947, 12.612], [7.302, 1.797, 8.464], [9.965, 8.61, 10.04], [4.41, 7.724, 5.633], [0.564, 7.515, 6.465], [1.538, 1.661, 15.478], [9.622, 7.086, 5.837], [4.414, 2.258, 5.329], [3.398, 3.918, 10.867], [0.672, 10.146, 12.109], [1.221, 1.483, 8.95], [6.127, 2.892, 8.504], [3.434, 6.524, 6.115], [4.706, 4.52, 11.625], [3.928, 3.719, 7.452], [5.436, 10.142, 5.72], [4.317, 1.161, 7.669], [8.194, 6.815, 6.588], [3.628, 3.622, 5.863], [8.135, 2.38, 7.18], [3.369, 6.547, 12.646], [0.884, 2.815, 6.447], [3.536, 6.479, 7.725], [10.259, 1.708, 9.651], [1.424, 10.497, 6.526], [8.848, 4.271, 8.692], [2.868, 0.084, 5.79], [5.616, 8.594, 6.284], [9.201, 1.543, 12.3], [0.703, 9.109, 6.207], [5.86, 6.93, 12.0], [2.259, 3.442, 11.916], [5.216, 10.271, 10.338], [10.112, 3.799, 6.358], [4.032, 2.786, 9.9], [3.687, 6.34, 9.285], [1.507, 2.741, 7.963], [5.287, 6.252, 9.501], [9.185, 8.566, 12.558], [4.89, 10.082, 11.95], [3.155, 7.627, 10.112], [8.349, 6.148, 17.849], [6.693, 6.176, 20.018], [10.083, 0.698, 22.142], [8.335, 10.082, 21.855], [5.013, 9.298, 16.457], [6.583, 9.76, 23.666], [8.334, 7.359, 21.663], [8.331, 2.109, 21.655], [6.504, 10.088, 17.692], [5.306, 6.086, 17.896], [1.19, 1.742, 13.848], [4.832, 8.613, 23.244], [6.52, 3.278, 19.688], [9.076, 3.568, 15.028], [1.332, 8.615, 23.247], [1.331, 4.836, 21.857], [3.116, 1.1, 20.102], [4.832, 10.083, 21.852], [8.332, 3.36, 23.241], [6.649, 1.179, 16.107], [8.333, 4.834, 21.855], [0.034, 5.948, 14.826], [6.883, 4.825, 18.466], [3.084, 2.068, 23.611], [3.087, 7.319, 23.62], [9.316, 3.756, 11.182], [6.582, 5.948, 22.146], [9.978, 1.03, 20.062], [10.045, 9.836, 17.116], [8.536, 3.421, 18.174], [4.83, 4.835, 21.856], [6.579, 7.32, 23.614], [6.581, 2.068, 23.609], [3.082, 6.164, 20.043], [1.328, 6.007, 17.831], [4.828, 7.36, 21.66], [8.548, 0.881, 17.784], [4.83, 2.109, 21.655], [10.079, 2.066, 23.614], [1.332, 10.084, 21.854], [3.082, 0.698, 22.14], [1.329, 7.362, 21.665], [8.24, 8.888, 17.585], [8.236, 1.97, 19.539], [8.334, 8.612, 23.246], [2.5, 4.304, 17.492], [3.081, 9.761, 23.667], [1.329, 2.111, 21.657], [4.831, 3.36, 23.241], [10.084, 9.759, 23.67], [10.08, 7.317, 23.623], [3.13, 9.852, 17.323], [10.082, 5.95, 22.149], [1.284, 7.148, 19.461], [1.33, 3.362, 23.243], [6.584, 0.697, 22.139], [3.081, 5.95, 22.148], [8.46, 7.571, 19.232], [0.063, 1.06, 15.924], [1.228, 3.36, 18.709], [6.629, 0.759, 19.782], [8.088, 2.532, 16.39], [4.798, 7.277, 19.464], [4.843, 2.03, 19.492], [6.581, 4.508, 23.669], [1.842, 3.169, 15.969], [10.035, 6.321, 20.054], [4.076, 3.457, 18.352], [1.37, 8.836, 16.378], [10.082, 4.507, 23.671], [1.296, 1.65, 19.517], [3.08, 4.508, 23.671], [4.639, 0.584, 18.112], [3.236, 5.714, 16.054], [3.171, 8.393, 18.749], [6.809, 4.246, 16.465], [5.285, 5.172, 13.997], [7.209, 6.927, 15.135], [9.005, 9.64, 15.128], [0.337, 3.994, 13.431], [7.617, 8.495, 13.875], [2.272, 1.268, 12.099], [10.358, 8.531, 18.812], [9.969, 0.283, 13.712], [5.351, 5.943, 15.82], [8.696, 5.587, 15.738], [2.84, 0.705, 15.698], [6.299, 8.606, 19.139], [1.378, 0.276, 18.065], [4.989, 0.552, 14.782], [1.516, 6.861, 15.866]]}, "structure_after_r2SCAN": {"cell_angstrom": [10.5, 10.5, 29.0], "elements": "O Si O O O O Si O O O Si O O Si O O Si Si Si O O Si O O O Si Si O Si O O O Si O O Si Si O O Si O Si O Si O O O O Si Si O O Si O O Si O O Si O O O O O O O Si O O O Si O O O Hf O O O O O Hf O O Hf O O Hf O O O Hf O O O Hf O O O Hf O Hf O O O O O O O O O O O Hf O O Hf Hf Hf O O Hf O O Hf Hf Hf Hf Hf Hf Hf O O O Hf Hf Hf O O O O O O Hf O O O O O O O O Ca In In O In In In O O O Ca In", "tags": "0100100010110011011101001011001101001001100010000001001000010111011011111122122211121122122121122121112221121222221121222221212221111111211112121111111111111111111", "positions_angstrom": [[7.891, 5.193, 6.468], [9.17, 2.124, 10.813], [6.822, 0.282, 8.197], [1.609, 0.13, 8.148], [2.245, 1.206, 10.115], [0.536, 1.276, 6.026], [8.693, 3.921, 7.132], [8.406, 7.182, 8.169], [3.563, 9.189, 12.142], [0.491, 7.145, 8.061], [8.869, 4.933, 10.148], [7.83, 1.836, 9.979], [2.058, 3.404, 5.518], [9.74, 7.282, 9.108], [9.999, 6.072, 10.153], [6.835, 8.446, 9.962], [4.563, 2.6, 8.406], [2.82, 7.835, 11.651], [4.824, 5.843, 12.572], [7.554, 5.76, 10.545], [5.439, 8.671, 7.901], [10.475, 8.817, 11.569], [3.94, 5.146, 5.379], [1.858, 6.798, 5.788], [2.861, 5.178, 9.87], [4.308, 0.776, 6.078], [6.433, 6.929, 10.429], [1.218, 7.781, 11.858], [6.03, 9.64, 9.051], [7.02, 7.79, 5.995], [6.043, 9.876, 12.974], [4.236, 1.08, 12.495], [7.302, 1.797, 8.464], [9.957, 8.632, 10.01], [4.41, 7.724, 5.633], [0.564, 7.515, 6.465], [1.47, 1.968, 15.308], [9.622, 7.086, 5.837], [4.414, 2.258, 5.329], [3.41, 3.991, 10.827], [0.652, 10.236, 12.061], [1.221, 1.483, 8.95], [6.127, 2.892, 8.504], [3.434, 6.524, 6.115], [4.716, 4.578, 11.593], [3.928, 3.719, 7.452], [5.436, 10.142, 5.72], [4.317, 1.161, 7.669], [8.194, 6.815, 6.588], [3.628, 3.622, 5.863], [8.135, 2.38, 7.18], [3.367, 6.618, 12.591], [0.884, 2.815, 6.447], [3.536, 6.479, 7.725], [10.28, 1.709, 9.696], [1.424, 10.497, 6.526], [8.848, 4.271, 8.692], [2.868, 0.084, 5.79], [5.616, 8.594, 6.284], [9.025, 1.504, 12.261], [0.703, 9.109, 6.207], [5.858, 6.997, 11.967], [2.25, 3.547, 11.854], [5.188, 10.299, 10.289], [10.112, 3.799, 6.358], [4.031, 2.832, 9.893], [3.712, 6.406, 9.276], [1.507, 2.741, 7.963], [5.311, 6.288, 9.478], [9.2, 8.593, 12.52], [4.846, 10.193, 11.893], [3.204, 7.715, 10.084], [8.301, 6.472, 17.643], [6.654, 6.512, 19.794], [10.019, 1.039, 21.909], [8.272, 10.423, 21.622], [4.936, 9.592, 16.268], [6.52, 10.101, 23.434], [8.27, 7.699, 21.43], [8.267, 2.449, 21.423], [6.415, 10.395, 17.532], [5.234, 6.377, 17.706], [1.095, 1.972, 13.691], [4.769, 8.953, 23.011], [6.456, 3.593, 19.465], [9.058, 3.866, 14.841], [1.268, 8.955, 23.015], [1.268, 5.176, 21.625], [3.054, 1.448, 19.877], [4.768, 10.424, 21.62], [8.268, 3.7, 23.009], [6.634, 1.459, 15.921], [8.27, 5.174, 21.623], [-0.021, 6.241, 14.649], [6.843, 5.137, 18.258], [3.02, 2.408, 23.378], [3.024, 7.659, 23.387], [9.315, 3.763, 11.179], [6.519, 6.288, 21.914], [9.929, 1.37, 19.839], [9.966, 10.152, 16.982], [8.5, 3.752, 17.977], [4.767, 5.176, 21.624], [6.516, 7.66, 23.382], [6.518, 2.408, 23.377], [3.01, 6.453, 19.813], [1.262, 6.338, 17.598], [4.765, 7.7, 21.427], [8.525, 1.21, 17.582], [4.767, 2.449, 21.423], [10.015, 2.407, 23.382], [1.268, 10.424, 21.622], [3.018, 1.039, 21.908], [1.266, 7.702, 21.432], [8.16, 9.226, 17.507], [8.18, 2.29, 19.313], [8.27, 8.952, 23.013], [2.437, 4.641, 17.245], [3.018, 10.101, 23.435], [1.265, 2.452, 21.425], [4.767, 3.7, 23.009], [10.02, 10.099, 23.438], [10.016, 7.657, 23.391], [3.053, 10.156, 17.125], [10.018, 6.29, 21.917], [1.24, 7.466, 19.23], [1.267, 3.702, 23.011], [6.521, 1.037, 21.907], [3.018, 6.29, 21.916], [8.416, 7.856, 19.064], [0.008, 1.36, 15.776], [1.165, 3.7, 18.449], [6.559, 1.086, 19.537], [8.04, 2.846, 16.185], [4.712, 7.585, 19.246], [4.769, 2.365, 19.253], [6.518, 4.848, 23.436], [1.759, 3.51, 15.706], [9.979, 6.632, 19.83], [4.008, 3.768, 18.084], [1.326, 9.178, 16.159], [10.018, 4.848, 23.439], [1.238, 2.008, 19.295], [3.017, 4.848, 23.438], [4.554, 0.912, 17.89], [3.17, 6.071, 15.835], [3.075, 8.693, 18.545], [6.762, 4.531, 16.283], [5.274, 5.258, 13.956], [7.138, 7.192, 15.0], [8.995, 9.817, 15.056], [0.396, 4.291, 13.352], [7.596, 8.734, 13.759], [2.236, 1.393, 12.042], [10.322, 8.85, 18.622], [9.992, 0.437, 13.664], [5.287, 6.275, 15.65], [8.653, 5.863, 15.555], [2.787, 1.039, 15.518], [6.13, 8.953, 18.95], [1.336, 0.605, 17.881], [4.961, 0.854, 14.641], [1.448, 7.212, 15.642]]}, "run_times": ["melt and quench of 2 cells with the learned potential PET-MAD, 64 runs (163 atoms): 2,152 to 5,158 s each on 4 vCPUs (AMD EPYC, Intel Xeon).", "r²SCAN relaxation, 127 runs (163 atoms): 127 to 1,056 s each on 16 vCPUs (AMD EPYC, Intel Xeon).", "HSE06 single point, 4 runs (163 atoms): 449 to 488 s each on 16 vCPUs (AMD EPYC)."]}